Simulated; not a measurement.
{"formula": "Rb2CuVCl6", "space_group": "P-3m1", "property": "effective masses", "method": {"name": "r²SCAN+U+rVV10 without spin–orbit coupling or phonons, as the bare bands' conductivity masses, averaged over each edge's carriers at 300 K", "program": "The DFT code and BoltzTraP2 26.3.1"}, "notes": ["A carrier's mass is the harmonic mean over directions.", "The distance to the next band is the least at one k-point, among the states within 0.1 eV of the edge.", "A density-of-states mass is that of one band with both spins which would hold as many carriers.", "The moments are held in their order, which a real crystal may have lost at 300 K. Another order, even of nearly the same energy, can halve or double a heavy mass.", "These masses can depend strongly on the U, and with the same U two codes differed by a quarter in one of our tests. Real carriers in such a crystal may hop as small polarons, which are left out.", "The remaining notes are on the crystal's structure and ground state.", "r²SCAN binds monovalent Cu in halides too weakly against divalent Cu and the metal, by 0.3 to 0.5 eV for each Cu atom in our tests against measurement. So it makes the real CuCl, CuBr and CuI unstable, and halides with less Cu too stable.", "In our tests on five chlorides and bromides, the gap in r²SCAN with a U was up to 1.5 eV too narrow.", "r²SCAN+U+rVV10 can choose the wrong magnetic order, or give one to a crystal that really has none."], "caution": "Some of these results are doubtful; see the notes after them.", "values": {"electron_mass_mₑ": 1.6, "electron_masses_by_direction_mₑ": {"in the ab plane": 2.0, "along c": 1.2}, "electron_density_of_states_mass_mₑ": 0.79, "effective_density_of_conduction_states_at_300_K_per_cm3": 1.8e+19, "conduction_bottom_at": "A", "distance_to_the_next_conduction_band_of_its_spin_eV": 1.94, "distance_to_the_conduction_bottom_of_the_other_spin_eV": 1.47, "hole_mass_mₑ": 14, "hole_masses_by_direction_mₑ": {"in the ab plane": 11, "along c": 23}, "hole_density_of_states_mass_mₑ": 13, "effective_density_of_valence_states_at_300_K_per_cm3": 1.1e+21, "valence_top_at": "M", "distance_to_the_next_valence_band_of_its_spin_eV": 0.0, "distance_to_the_valence_top_of_the_other_spin_eV": 0.11}, "structure": {"cell": {"a": 6.963, "c": 5.793}, "sites": [["Rb", "2d", "1/3", "2/3", 0.2446], ["Cu", "1a", 0, 0, 0], ["V", "1b", 0, 0, 0.5], ["Cl", "6i", 0.1635, 0.8365, 0.7377]], "relaxed_in": "r²SCAN+U+rVV10 (U = 1 eV on V)", "starting_structure": "a calculated one, made by putting other elements into a structure from the Materials Project or the Crystallography Open Database and relaxing it with the learned potential PET-OMat"}, "ground_state": {"method": "r²SCAN+U+rVV10", "program": "dft", "energy_above_hull_meV_per_atom": 1, "magnetic_order": "ferromagnetic", "kind_of_order_is_decided_in_this_method": false}, "notes_on_the_results": {"notes": ["The gap of these bands, 0.11 eV, is well under HSE06's, 1.64, but HSE06 can overstate the gaps of such compounds, so either may be the nearer.", "The real crystal may be a metal, without these band edges.", "The remaining notes are on the crystal's structure and ground state.", "The magnetic order is undecided, since the lowest states are too close to rank with confidence.", "The gap depends on the order: in r²SCAN+U+rVV10 and on the same k-points, another state, with opposed spins and no net moment, has a gap that is 0.09 eV wider."], "on_the_method": {"known_error": "We have no test on magnets or on bands as narrow as its holes', whose masses depend strongly on the functional and the U, and whose real carriers often hop as small polarons."}}, "run_times": {"this_property": ["r²SCAN+U+rVV10 single point with band energies, 5 runs (10 atoms, 180 k-points, spin-polarised): from 11 s (bands at 24 k-points) to 78 s (bands at 320 k-points) on 16 vCPUs (Intel Xeon), summing to 2.7 min.", "BoltzTraP2, band interpolation and Boltzmann transport (10 atoms, 5 bands, 214 irreducible k-points): 5 s on 4 vCPUs (Intel Xeon).", "Together these used 43 vCPU-minutes."]}}